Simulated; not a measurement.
{"formula": "CuGeSiP3", "space_group": "Cm", "property": "lattice thermal conductivity", "of": {"temperature_K": 300}, "method": {"name": "the phonons' Boltzmann equation with three-phonon, four-phonon and isotope scattering but none by electrons, and wave-like tunnelling between branches, on forces from r²SCAN", "program": "The DFT code, phono3py 4.13 and FourPhonon 1.3, with our own scripts for the force constants", "known_error": "In our test of r²SCAN near 300 K on 44 crystals that are bonded in three dimensions, it lay typically 13% above single crystals' measured values and 50% above polycrystals', and one in ten was off by a factor of 2. None of those was a metal or a magnet, or held hydrogen."}, "notes": ["Ge and Si are ordered here on sites with like surroundings, over which a real sample may mix them at random. The conductivity is the ordered model's. Scattering by disorder is left out, so the disordered alloy's may be several times lower, above all where it mixes unlike masses.", "The conductivity is a mean over directions, for the perfect lattice as it is at 0 K, whether or not that survives to this temperature.", "The force constants were fitted to the forces in 244 randomly displaced supercells, without the long-range forces of Born charges, which need a gap.", "In r²SCAN the crystal has no gap, or one of under 0.1 eV. Heat that electrons carry, which is most of a good metal's, is left out, and so is their scattering of phonons. In our test, InAs, InSb and black phosphorus, whose calculated gaps are under 0.1 eV, came within 13% of their measured conductivities. Cu, TiC and θ-TaN came within 15% of the lattice's part in published calculations that have that scattering, but W was 4 times as high. Al was about 2 to 3.5 times as high as published even without it. TiN, HfN, TaC and NbC, which were checked for their high values, were 4 to 9 times as high as published lattice parts.", "The strongest bonds set the cubic forces' share, which says little of a loosely held atom.", "The carriers' medians are weighted by the heat that each mode carries, and that of the free path needn't be the product of the other two. These medians follow whichever modes still carry the heat, so more scattering can raise them.", "Branches are counted from the lowest at each wavevector.", "The phonons' mesh has 2,210 wavevectors, and a listed mode's share of the heat is that of all its equivalent wavevectors together. The modes nearest Γ also stand for the longer waves that the mesh misses, so their shares, and those of the lowest frequencies, depend on the mesh.", "The grains' walls are taken to scatter every phonon. The values by axis within one grain have the bulk crystal's tunnelling.", "An element's sites are numbered in the order in which the structure lists them.", "The heat capacity and the diffusivity too are the vibrations' alone.", "The supercells' electrons are smeared by 0.2 eV, which weakens any anomaly that comes from the Fermi surface.", "Wavevectors q are in the reciprocal axes of the conventional cell."], "caution": "The crystal's structure or ground state is in some doubt; see the notes after the results.", "structure": {"cell": {"a": 12.36, "b": 3.73, "c": 5.319, "beta": 115.37}, "sites": [["Cu", "2a", 0, 0, 0], ["Ge", "2a", 0.3354, 0, 0.3246], ["Si", "2a", 0.6616, 0, 0.6485], ["P", "2a", 0.1611, 0, 0.9029], ["P", "2a", 0.5031, 0, 0.2412], ["P", "2a", 0.8335, 0, 0.5943]], "relaxed_in": "r²SCAN", "starting_structure": "a calculated one from the Open Quantum Materials Database"}, "values": {"conductivity_W_per_m_K": 28, "conductivity_by_axis_W_per_m_K": {"a": 26, "b": 34, "c": 24}, "principal_conductivities_W_per_m_K": [24, 27, 34], "isotopically_pure_conductivity_W_per_m_K": 29, "conductivity_in_100_nm_grains_W_per_m_K": 9.4, "conductivity_by_axis_within_one_100_nm_grain_W_per_m_K": {"a": 7.6, "b": 13, "c": 7.0}, "frequency_below_which_heat_is_carried_in_100_nm_grains_cm-1": {"50%": 90, "90%": 170}, "percent_of_heat_by_the_lowest_three_branches_in_100_nm_grains": 67, "lattice_thermal_diffusivity_mm2_per_s": 15, "isochoric_heat_capacity_MJ_per_m3_K": 1.91, "heat_carriers": {"median_free_path_nm": 360, "median_speed_km_per_s": 3.5, "median_lifetime_ps": 89, "percent_of_heat_capacity_that_carries_half_the_heat": 0.6}, "frequency_below_which_heat_is_carried_cm-1": {"50%": 55, "90%": 125}, "percent_of_heat_by_frequency_cm-1": {"0 to 20": 5, "20 to 40": 24, "40 to 60": 27, "60 to 80": 18, "80 to 100": 10, "100 to 120": 5, "120 to 140": 3, "140 to 160": 3, "160 to 180": 2, "over 180": 3}, "percent_of_heat_by_branch": {"1": 38, "2": 30, "3": 19, "4": 4, "5": 2, "6": 2, "7 to 18": 5}, "modes_that_carry_the_most_heat": [{"branch": 1, "at": "q = (0, 1/17, 0)", "equivalent_wavevectors": 2, "frequency_cm-1": 17, "speed_km_per_s": 3.2, "lifetime_ps": 1600, "percent_of_heat": 3.7}, {"branch": 1, "at": "q = (0, 0, 1/13)", "equivalent_wavevectors": 2, "frequency_cm-1": 21, "speed_km_per_s": 4.2, "lifetime_ps": 630, "percent_of_heat": 2.4}, {"branch": 3, "at": "q = (0, 0, 1/13)", "equivalent_wavevectors": 2, "frequency_cm-1": 36, "speed_km_per_s": 6.7, "lifetime_ps": 220, "percent_of_heat": 2.1}, {"branch": 3, "at": "q = (0, 1/17, 0)", "equivalent_wavevectors": 2, "frequency_cm-1": 35, "speed_km_per_s": 6.6, "lifetime_ps": 210, "percent_of_heat": 2.0}, {"branch": 2, "at": "q = (1/5, 0, 0)", "equivalent_wavevectors": 2, "frequency_cm-1": 26, "speed_km_per_s": 4.4, "lifetime_ps": 430, "percent_of_heat": 1.9}, {"branch": 1, "at": "q = (1/5, 0, −1/13)", "equivalent_wavevectors": 2, "frequency_cm-1": 22, "speed_km_per_s": 3.7, "lifetime_ps": 590, "percent_of_heat": 1.9}, {"branch": 3, "at": "q = (1/5, 0, 0)", "equivalent_wavevectors": 2, "frequency_cm-1": 41, "speed_km_per_s": 6.7, "lifetime_ps": 170, "percent_of_heat": 1.8}, {"branch": 3, "at": "q = (1/5, 1/17, 0)", "equivalent_wavevectors": 4, "frequency_cm-1": 50, "speed_km_per_s": 6.1, "lifetime_ps": 120, "percent_of_heat": 1.7}], "heat_capacity_weighted_anharmonic_linewidth_percent_of_frequency": 0.76, "cubic_forces_at_classical_thermal_displacements_percent_of_harmonic": 16, "four_phonon_percent_of_heat_carrying_phonons_scattering": 6, "tunnelling_percent_of_conductivity": 0}, "ground_state": {"method": "r²SCAN", "program": "dft", "energy_above_hull_meV_per_atom": 7, "magnetic_order": "none"}, "notes_on_the_results": {"notes": ["The direction of the lowest principal value lies 3° from c.", "The conductivity would be 6% higher without four-phonon scattering, and 1% lower in the relaxation-time approximation.", "Our own correction for the longest sound waves, which phono3py's mesh samples poorly, gives 14% of the conductivity.", "By the fitted force constants, the lowest optical mode at Γ is 94 cm⁻¹, moving the atoms mostly along b, with 47% of its kinetic energy on Cu, 26% on P (15% on P2) and 24% on Ge; and the lowest mode of the waves that double the cell, at the zone-boundary point q = (1, 0, 0), is 73 cm⁻¹, moving the atoms mostly along b, with 43% of its kinetic energy on Cu, 29% on Ge and 28% on P (16% on P2 and 10% on P3).", "A separate calculation of its harmonic spectrum, by frozen waves, found no imaginary mode at its own wavevectors.", "The remaining notes are on the crystal's structure and ground state.", "The ground state's bands, in r²SCAN, touch or overlap only slightly, and that functional can close a real gap."]}, "run_times": {"this_property": ["Drawing of randomly displaced supercells: 2 s on 4 vCPUs (AMD EPYC).", "r²SCAN single point, 200 runs: from 9 s (18 atoms, 70 k-points) to 43 s (30 atoms, 45 k-points) on 16 vCPUs (AMD EPYC), summing to 51 min.", "r²SCAN single point, 48 runs (18 atoms, 48 k-points): 20 to 30 s each on 4 vCPUs (AMD EPYC), summing to 19 min.", "phono3py and FourPhonon, phonon Boltzmann transport with three-phonon scattering and randomly sampled four-phonon processes, after a fit of force constants to given forces (6 atoms, 2,210 three-phonon q-points): 6.4 min on 16 vCPUs (AMD EPYC).", "Together these used 17 vCPU-hours."]}}